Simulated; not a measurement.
{"formula": "Ir2FeAl", "space_group": "Fm-3m", "property": "magnetic ground state among collinear orders", "method": {"name": "r²SCAN", "program": "dft", "known_error": "On metals of V to Ni other than oxides and halides in our tests, it told rightly whether a magnet has a net moment or is an antiferromagnet in 82 of 96, made strong magnets' net moments 14% too large on average, and gave moments to 13 of 22 that have no magnetic order. Its competing phases and elements may have used any of our builds. Put on one zero, their energies agreed within 0.13 meV per atom in nine of ten, but about one magnetic run in fifty ended in another state."}, "notes": ["The moments are spins alone, and a site's is that within a sphere whose radius is about 0.4 of its atom's shortest bond.", "The values with spin–orbit coupling rest on a further run, with no atom moved and the spins started along c. All the others leave it out.", "Moments that are too large can reverse the polarisation's sign, as they do in iron.", "r²SCAN puts the magnetic metals Cr, Fe and Co too low in energy beside many of their compounds, so one that has been made can seem unstable, most of all where that element is among its competing phases.", "In our tests r²SCAN made most magnetic metals' net moments too large, a few by over half. A weak moment can be several times too large, and even a large one may not be real."], "caution": "Some of these results are doubtful; see the notes after them.", "values": {"magnetic_order": "ferromagnetic", "kind_of_order_is_decided_in_this_method": true, "net_moment_μB_per_formula_unit": 4.57, "magnetisation_T": 0.98, "site_moments_μB": {"Ir": 0.57, "Fe": 3.42}, "spin_polarisation_at_fermi_level_percent": -72, "with_spin_orbit": {"sizes_of_spin_moments_μB": {"Ir": 0.56, "Fe": 3.41}, "net_spin_moment_μB_per_formula_unit": 4.53}, "without_it_on_the_same_k_points": {"sizes_of_spin_moments_μB": {"Ir": 0.57, "Fe": 3.42}, "net_spin_moment_μB_per_formula_unit": 4.56}, "list_of_orders": [{"order": "parallel spins", "energy_meV_per_magnetic_atom": 0}, {"order": "spins opposed in 1/4 of the Fe–Fe pairs at 4.25 Å and half at 6.00 Å", "energy_meV_per_magnetic_atom": 94}, {"order": "spins opposed in 2/3 of the Fe–Fe pairs at 4.25 Å and none at 6.00 Å", "energy_meV_per_magnetic_atom": 100}, {"order": "spins opposed in 2/3 of the Fe–Fe pairs at 4.25 Å and 1/3 at 6.00 Å", "energy_meV_per_magnetic_atom": 100}]}, "structure": {"cell": {"a": 6.004}, "sites": [["Ir", "8c", 0.25, 0.25, 0.25], ["Fe", "4a", 0, 0, 0], ["Al", "4b", 0.5, 0.5, 0.5]], "relaxed_in": "r²SCAN", "starting_structure": "a calculated one from the Materials Project"}, "ground_state": {"method": "r²SCAN", "program": "dft", "energy_above_hull_meV_per_atom": 20}, "notes_on_the_results": {"notes": ["By their coarse meshes of k-points, the list's energies can be several meV off.", "The polarisation is averaged over about 0.1 eV, and is negative since it favours the minority spin.", "The crystal lies 20 meV per atom above another structure of this formula, one from our own calculations in space group P4/mmm.", "This is the lowest state found from seven collinear starts. The list's distances and energies, per Fe, are from rougher runs with fewer k-points, on the structure relaxed from parallel spins. With the two compared states relaxed and with the full k-points, the best other state of short period (spins opposed in 2/3 of the pairs at 4.25 Å and none at 6.00 Å) lies 91 meV per Fe higher. An order that turns over less often, as with two layers up and two down, or unevenly, as with one spin in four, lies closer to parallel spins, at +81 meV per Fe with the full k-points, but isn't counted as the best other state. The list leaves out further states, from +149 up.", "It isn't a half-metal: the minority spin has a gap of 0.36 eV, but the Fermi level lies 0.26 eV above it."]}}